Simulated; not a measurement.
{"formula": "Pb4O(BO3)(PO4)", "space_group": "P2_1/c", "property": "point defect", "of": {"defect": "O vacancy", "site": ["O", "4e", 0.2098, 0.7202, 0.1639]}, "method": {"name": "DD-RSH-CAM supercell at one k-point, with the atoms held where r²SCAN left them after a search in PBEsol, and corrected for its size", "program": "VASP 6.6.1, with our DFT code for the band gap and the permittivities, and pydefect 0.10.1 for the correction", "known_error": "Seven anion vacancies' levels were 0.2 eV from measured ones on average."}, "notes": ["A charge more negative than −2 would be unusual for this defect, and isn't counted. Its last electrons may be trapped on the host's atoms beside it.", "Only the nearest neighbours are listed, so longer bonds may be left out.", "In our tests on nine oxides of Zn, Cd or main-group metals, DD-RSH-CAM's gap was always wider than the measured one, by 0.7 eV on average. So this gap may be too wide, and levels may lie nearer one edge or both than is given.", "The remaining notes are on the crystal's structure and ground state.", "The gap in r²SCAN is typically 20 to 30% too narrow, by our tests.", "With spin–orbit coupling a gap in r²SCAN is usually too narrow, so it needn't be nearer the real one than the gap without."], "caution": "Some of these results are doubtful; see the notes after them.", "values": {"host_band_gap_eV": 4.81, "stable_charges": null, "transition_levels": [{"charges": "+4/+2", "above_valence_band_eV": null, "below_conduction_band_eV": null}, {"charges": "+2/0", "above_valence_band_eV": null, "below_conduction_band_eV": null}]}, "structure": {"cell": {"a": 10.202, "b": 7.029, "c": 13.004, "beta": 112.93}, "sites": [["Pb", "4e", 0.0465, 0.1966, 0.4247], ["Pb", "4e", 0.2594, 0.0086, 0.7938], ["Pb", "4e", 0.2724, 0.5085, 0.7688], ["Pb", "4e", 0.3662, 0.7278, 0.0674], ["B", "4e", 0.0398, 0.7396, 0.3585], ["P", "4e", 0.3974, 0.2503, 0.1031], ["O", "4e", 0.0251, 0.126, 0.5983], ["O", "4e", 0.0347, 0.0973, 0.2123], ["O", "4e", 0.1851, 0.7484, 0.8859], ["O", "4e", 0.2098, 0.7202, 0.1639], ["O", "4e", 0.2941, 0.0821, 0.0917], ["O", "4e", 0.3242, 0.1093, 0.5055], ["O", "4e", 0.4323, 0.1417, 0.7141], ["O", "4e", 0.4627, 0.6767, 0.4022]], "relaxed_in": "r²SCAN", "starting_structure": "a measured one from the Crystallography Open Database"}, "ground_state": {"method": "r²SCAN", "program": "our DFT code", "energy_above_hull_meV_per_atom": 0, "magnetic_order": "none"}, "notes_on_the_results": {"notes": ["Charges from +4 to −4 were calculated, in a supercell of 112 atoms whose images lie 12.4 Å apart. There, at one mean-value k-point, away from Γ, VASP relaxed 31 defect structures with PBEsol, and then, with r²SCAN, the best at each charge that the defect held. A relaxation stops, often at its first step in the second functional, once it is predicted to gain under 4 meV more in the first or 8 meV in the second, and that gain is counted. One that runs out of steps may have up to 50 meV left. The size correction (after Kumagai and Oba) uses a static permittivity of 20 to 33 by axis. Of three sites it is on the one that is lowest at a charge of +2, by 0.61 and 1.50 eV in PBEsol. Its other charges were started only there, and on another site its levels may differ. Of the eight sites that O has, only three were calculated.", "VASP then ran DD-RSH-CAM on eight of the defect's structures and on the perfect cell, with the atoms held. Those are the states that were stable in r²SCAN or might become so, and the hybrid hasn't tested any other charge. The valence-band top is the perfect cell's highest level, moved by r²SCAN's step from its k-point to the true top, and the gap of 4.8 eV is DD-RSH-CAM's by our DFT code. These values leave out spin–orbit coupling, which narrows the ground state's gap by 0.23 eV. DD-RSH-CAM's share of exact exchange falls from 100% at short range to 22% at long range, which is the inverse of the crystal's electronic permittivity, and is half way between at 0.4 Å.", "The study in r²SCAN has these doubts. At a charge of +4, but for the move of the valence-band top to HSE06's, holes are bound hardly more deeply than in the perfect crystal, if at all, and may lie on the host. So that charge isn't counted. At a charge of −2, but for the move of the conduction-band bottom to HSE06's, electrons are bound hardly more deeply than in the perfect crystal, if at all, and may lie on the host. So that charge isn't counted. At a charge of −4, but for the move of the conduction-band bottom to HSE06's, electrons are bound hardly more deeply than in the perfect crystal, if at all, and may lie on the host. So that charge isn't counted. Whether a charge more positive than +2 is stable isn't known, since that turns on an energy that this method can't give. Whether a charge more negative than 0 is stable isn't known, since that turns on an energy that this method can't give. The hybrid ran only on its structures, so a level beside a charge of +4, −2 and −4 isn't settled here either.", "As the Fermi level rises through the gap, the defect's charge seems to go from +4 to +2, then 0, then −3, then −4. (+4/+2) isn't settled: at a charge of +3, not every starting structure settled in the search for a distortion that traps its electron. Whatever that state's energy, the charges +4 and +2 cross 1.16 eV above the valence-band top and 3.65 eV below the conduction-band bottom. The charge of +2 may not be stable at all, since the state at a charge of +3 may lie lower. (+2/0) isn't settled, and came out 2.90 eV above the valence-band top and 1.91 eV below the conduction-band bottom. It takes more than one electron at once (negative U), and there the charge +1 lies 0.10 eV higher. (0/−3) isn't settled, and came out 3.79 eV above the valence-band top and 1.02 eV below the conduction-band bottom. It takes more than one electron at once (negative U), and there the charge −1 lies 0.34 eV higher and −2 lies 0.01 eV higher. (−3/−4) isn't settled, and came out 3.81 eV above the valence-band top and 1.00 eV below the conduction-band bottom.", "Counting from the valence-band top, the study from r²SCAN's energies, in HSE06's gap of 3.9 eV, has (+4/+2) unsettled at 0.50 eV; (+2/0) at 2.23 eV; (0/−2) at 3.18 eV; (−2/−4) at 3.25 eV. That puts (+2/0) 1.68 eV, (0/−2) 0.73 eV and (−2/−4) 0.66 eV below HSE06's conduction-band bottom. Not all of that study's levels are settled.", "At a charge of +2, its 4 nearest Pb (at first 2.24 to 2.42 Å away) move by 0.1 to 0.4 Å outwards. At a charge of 0, its 4 nearest Pb (at first 2.24 to 2.42 Å away) move by up to 0.1 Å outwards and 0.2 Å inwards. At a charge of +4, one O atom nearby moves 1.3 Å, and then has 1 P at 1.60 Å, while 3 other O atoms move 0.7 to 1.3 Å. At a charge of −3, with one unpaired electron and 43% of the atoms' spin on one Pb, one O atom nearby moves 1.6 Å away from the site, and then has 1 B at 1.37 Å. At a charge of −4, one O atom nearby moves 1.5 Å away from the site, and then has 1 B at 1.37 Å, while 2 other O atoms move 0.9 Å away from the site.", "At a charge of +4, DD-RSH-CAM leaves a force of 0.8 eV/Å, net of any in the perfect cell, on an atom, so that state might gain up to some tenths of an eV by relaxing.", "Not every starting structure settled in the search for a distortion that traps an electron at a charge of +4, so a lower state at a charge of +3 may have been missed.", "The remaining notes are on the crystal's structure and ground state.", "The ground state's band edges weren't searched for again with spin–orbit coupling, so its gap with that may be too wide."]}, "run_times": {"this_property": ["Our DFT code, r²SCAN DFPT permittivity and Born charges with their ground state (56 atoms, 12 k-points, further k-points of its own for the field's response): 81 s on 16 vCPUs (Intel Xeon).", "Our DFT code, RPA@r²SCAN dielectric matrix at one q-point with its ground state (56 atoms, 2 k-points, 3,583 empty bands, 100 eV screening cutoff): 18 min on 16 vCPUs (Intel Xeon).", "Our DFT code, DD-RSH-CAM single point (56 atoms, 9 k-points): 6.5 min on 32 vCPUs (Intel Xeon).", "Our DFT code, DD-RSH-CAM's screened stand-in single point with band energies (56 atoms, 9 k-points, bands at 1 k-point): 4.5 min on 32 vCPUs (Intel Xeon).", "Our DFT code, r²SCAN single point (56 atoms, 12 k-points): 13 s on 16 vCPUs (Intel Xeon).", "Our DFT code, HSE06 single point with band energies (56 atoms, 9 k-points, bands at 1 k-point): 5.0 min on 32 vCPUs (Intel Xeon).", "Our DFT code, r²SCAN single point with band energies (56 atoms, 24 k-points, bands at 4 k-points): 12 s on 16 vCPUs (AMD EPYC).", "Our DFT code, r²SCAN DFPT Γ-point phonons, permittivity and Born charges with their ground state (56 atoms, 12 k-points, further k-points of its own for the field's response): 3.5 min on 16 vCPUs (AMD EPYC).", "pydefect, finite-size charge corrections, 51 runs: 1 to 7 s each on 4 vCPUs, summing to 2.1 min.", "Its runs, timed or not, include those on the perfect crystal, and the semilocal search for the defect's structures."]}}